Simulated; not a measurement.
{"material": "amorphous SiO₂/largely crystalline HfO₂ with an oxide layer of 75% Ge and 25% Sr", "family": "dipole layers between amorphous silica and largely crystalline hafnia", "design": {"dopant": "Ge", "codopant": "Sr", "share": 25}, "added_cations_1e14_per_cm2": {"Ge": 5.44, "Sr": 1.81}, "method": "Learned potentials made this structure. NEP89 quenched the two films, and PET-MAD relaxed them, and then, with every mass set to 25 u, melted the middle of the stack at 5000 K, held it at 3200 K for 4.5 ps, cooled it to 1400 K in 9 ps and then to 100 K, and relaxed it. r²SCAN at 500 eV (PAW, Γ point, dipole correction) then relaxed it for up to 12 steps, towards 0.12 eV/Å. Atoms tagged 0 stayed where the potentials put them, and those tagged 2 moved as one body. The undoped stacks' and crystalline oxides' values were calculated beforehand in the DFT code, with the same PAW files. A threshold shift is the vacuum step of a blank, which is the same stack with a layer of HfO₂, less this stack's.", "check_against_measurements": "This method missed its check: for six elements, differences between mean shifts were 0.32 V off, where 0.25 was allowed and predicting no change gives 0.44. That supports a large change's direction, and not its size. The other quantities are unchecked. No measured shift was compared for Ge. Measured with Sr alone, in other stacks: the most negative of five caps of unknown dose (Kirsch et al., Applied Physics Letters, 2008), whose shifts were 0.25 to 0.6 V in size (Sivasubramani et al., VLSI Symposium 2007).", "limits": "There is no silicon channel, gate metal or fixed charge, and the layer was put at the interface by hand. The potentials have no explicit long-range electrostatics. PET-MAD's energies favour large dipoles more than r²SCAN's do, so it probably exaggerates differences between layers. The slab's free faces can set its gap. The melt's height is fixed by an assumed volume for each oxide, which the added thickness mostly repeats.", "note": "This is one small glass. Its step scatters from glass to glass by 0.6 to 1.2 V, depending on the layer, so only the mean of many is a prediction. A state's shares are as the DFT code divides it among the atoms, and another division would give other shares.", "zero_of_the_shifts": "The blank only adds HfO₂ to HfO₂, which should shift nothing, yet its vacuum step lies 0.26 ± 0.05 V from that of the stack with no layer, for an unknown cause. So the zero of these shifts is unsure by about that much, and those from the blank were mostly more negative than the measured ones.", "threshold_shift_of_all_cells_V": {"mean": -0.5, "standard_error": 0.07, "cells": 128, "mean_from_the_stack_with_no_layer": -0.235}, "r2SCAN": {"vacuum_step_hafnia_less_silica_eV": -0.585, "slab_gap_eV": 4.055, "highest_filled_state_shares": {"O": 0.95, "Si": 0.0, "Hf": 0.05, "Ge": 0.0, "Sr": 0.0}, "lowest_empty_state_shares": {"O": 0.6, "Si": 0.03, "Hf": 0.09, "Ge": 0.26, "Sr": 0.02}, "threshold_shift_V": -0.785, "largest_force_left_eV_per_angstrom": 0.089, "dopants": {"Ge": {"effective_coordination_number": 4.22, "oxygen_bond_angstrom": 1.778, "share_of_its_oxygens_on_Si": 0.25, "share_of_its_oxygens_on_Hf": 0.71}, "Sr": {"effective_coordination_number": 4.85, "oxygen_bond_angstrom": 2.489, "share_of_its_oxygens_on_Si": 0.2, "share_of_its_oxygens_on_Hf": 0.6}}, "Si_O_Si_bridges": 45, "oxygens_on_one_Si": 6, "O_O_bonds": 0}, "structure_from_the_learned_potentials": {"cell_angstrom": [10.5, 10.5, 29.0], "elements": "O O Si O O O O Si Si O O Si O O O Si O O Si Si Si O O Si O O O Si O O Si Si O O O O O Si Si O O O Si Si O O Si O O Si O O O O O O O O O Si O Si Si O O O O Si Si O O Si Hf O O O Hf Hf O O O Hf O Hf O Hf Hf O O Hf Hf O O O O Hf O O O O Hf Hf O Hf Hf O O O O O O O O O Hf Hf Hf Hf O O O O O Hf O O Hf O O O O Hf O O O Hf Hf O O O Hf O O O Ge Sr O O O O O O Sr O O Ge Ge Ge O O O O O Ge Ge O", "tags": "1000101110101100011011011111001100111011010100010001010111100101000010001122121211112122222221222112121221121122111212221221111111121222112212211111111111111111111111", "positions_angstrom": [[9.728, 2.332, 10.745], [0.514, 7.755, 7.916], [7.578, 5.099, 5.955], [5.448, 2.96, 7.309], [9.393, 7.602, 11.379], [6.96, 9.418, 5.737], [2.926, 10.018, 15.489], [9.204, 3.114, 12.075], [2.632, 0.56, 9.329], [1.35, 4.02, 5.37], [8.885, 9.662, 12.664], [0.034, 3.964, 6.355], [1.305, 1.485, 9.402], [3.014, 0.134, 10.83], [3.249, 5.728, 5.6], [6.077, 6.374, 8.208], [7.47, 6.648, 5.381], [9.828, 5.962, 9.565], [10.323, 1.096, 9.892], [3.808, 7.034, 6.365], [6.423, 1.672, 12.014], [7.748, 2.51, 12.415], [5.039, 7.69, 5.536], [5.632, 9.327, 11.973], [0.923, 5.965, 11.752], [8.039, 9.624, 10.096], [6.561, 1.422, 10.404], [4.945, 5.13, 10.612], [6.71, 7.757, 7.641], [0.316, 5.029, 7.546], [6.711, 10.475, 9.648], [9.21, 9.22, 11.137], [4.504, 6.445, 7.739], [2.979, 3.756, 7.442], [1.905, 7.67, 14.599], [10.449, 10.153, 10.668], [9.147, 4.77, 11.849], [4.164, 3.02, 8.266], [9.873, 6.054, 11.157], [6.674, 8.206, 12.53], [4.05, 3.232, 5.118], [1.953, 6.154, 9.346], [5.555, 2.891, 5.702], [7.926, 8.66, 13.485], [9.461, 0.794, 8.549], [3.743, 1.508, 8.674], [9.966, 0.881, 7.019], [5.568, 9.506, 10.34], [0.534, 10.145, 6.706], [2.902, 4.169, 5.85], [2.411, 9.718, 8.446], [5.967, 6.115, 9.792], [6.595, 4.036, 5.19], [5.756, 4.843, 11.975], [0.008, 2.388, 6.742], [4.154, 9.029, 12.54], [2.186, 8.135, 11.102], [3.622, 5.875, 11.225], [10.442, 9.602, 15.255], [0.559, 6.25, 8.557], [9.084, 4.483, 5.789], [2.717, 9.453, 11.886], [1.488, 8.949, 7.36], [4.516, 3.895, 9.627], [8.576, 0.774, 6.209], [6.12, 1.372, 5.527], [6.996, 5.216, 7.49], [7.029, 0.372, 6.463], [2.219, 6.55, 10.89], [2.605, 8.134, 6.474], [6.599, 0.377, 8.088], [6.583, 7.89, 6.017], [1.101, 1.587, 17.824], [5.973, 6.882, 15.38], [6.544, 5.535, 23.874], [1.625, 0.287, 22.068], [3.884, 3.768, 19.466], [2.736, 9.034, 22.35], [8.197, 2.025, 20.173], [9.402, 3.785, 21.87], [2.661, 0.22, 18.093], [9.15, 4.753, 17.463], [4.288, 2.295, 15.616], [10.399, 3.617, 19.996], [4.102, 2.037, 23.838], [8.941, 10.269, 16.32], [0.15, 0.284, 23.455], [4.155, 0.288, 21.874], [9.35, 2.037, 23.83], [2.739, 2.037, 22.359], [7.986, 5.534, 22.346], [9.349, 5.54, 23.826], [6.545, 9.03, 23.875], [3.054, 2.093, 20.277], [1.293, 2.035, 23.882], [5.4, 0.281, 23.459], [4.152, 3.784, 21.875], [4.599, 4.573, 17.369], [7.724, 0.452, 18.109], [6.871, 3.782, 22.067], [6.626, 9.005, 18.526], [5.399, 7.282, 23.453], [10.244, 0.007, 17.908], [5.4, 3.783, 23.46], [7.988, 2.034, 22.352], [8.982, 4.87, 19.466], [2.14, 4.981, 16.221], [1.622, 3.785, 22.069], [5.774, 3.613, 19.686], [2.784, 9.004, 20.247], [9.4, 7.284, 21.863], [6.872, 0.283, 22.065], [0.051, 6.235, 17.23], [1.425, 4.679, 19.184], [4.083, 0.611, 16.688], [0.147, 3.785, 23.458], [6.821, 2.335, 18.678], [2.736, 5.536, 22.352], [1.292, 5.537, 23.876], [9.404, 0.288, 21.868], [3.501, 5.571, 20.237], [4.15, 7.282, 21.868], [6.545, 2.031, 23.879], [3.797, 0.226, 19.808], [0.4, 1.623, 19.862], [4.277, 4.692, 14.679], [9.217, 0.32, 19.67], [5.072, 1.313, 18.49], [6.772, 4.024, 14.474], [1.672, 9.98, 12.984], [2.75, 7.061, 18.104], [0.147, 7.284, 23.45], [8.092, 9.204, 20.099], [1.619, 7.285, 22.058], [4.102, 9.033, 23.825], [7.986, 9.034, 22.344], [6.193, 4.925, 16.104], [5.245, 9.333, 19.914], [6.87, 7.284, 22.057], [1.294, 9.032, 23.875], [4.051, 7.437, 19.7], [9.351, 9.035, 23.82], [4.1, 5.537, 23.83], [10.132, 3.047, 18.003], [5.378, 3.961, 13.448], [0.326, 5.966, 14.491], [7.888, 5.984, 16.532], [9.709, 4.144, 15.557], [6.26, 0.181, 12.624], [10.236, 2.813, 13.287], [5.355, 9.621, 16.977], [8.591, 7.309, 14.193], [3.882, 7.71, 15.988], [5.119, 2.426, 12.631], [2.789, 2.835, 17.7], [7.566, 7.544, 15.723], [1.54, 9.356, 14.628], [9.969, 2.525, 15.027], [7.469, 9.33, 14.903], [8.641, 1.469, 15.381], [5.644, 7.25, 18.501], [8.122, 8.471, 17.128], [0.873, 1.832, 15.833], [3.46, 3.745, 16.228], [1.621, 5.772, 17.792], [7.324, 3.618, 17.271]]}, "structure_after_r2SCAN": {"cell_angstrom": [10.5, 10.5, 29.0], "elements": "O O Si O O O O Si Si O O Si O O O Si O O Si Si Si O O Si O O O Si O O Si Si O O O O O Si Si O O O Si Si O O Si O O Si O O O O O O O O O Si O Si Si O O O O Si Si O O Si Hf O O O Hf Hf O O O Hf O Hf O Hf Hf O O Hf Hf O O O O Hf O O O O Hf Hf O Hf Hf O O O O O O O O O Hf Hf Hf Hf O O O O O Hf O O Hf O O O O Hf O O O Hf Hf O O O Hf O O O Ge Sr O O O O O O Sr O O Ge Ge Ge O O O O O Ge Ge O", "tags": "1000101110101100011011011111001100111011010100010001010111100101000010001122121211112122222221222112121221121122111212221221111111121222112212211111111111111111111111", "positions_angstrom": [[9.736, 2.303, 10.763], [0.514, 7.755, 7.916], [7.578, 5.099, 5.955], [5.448, 2.96, 7.309], [9.389, 7.583, 11.378], [6.96, 9.418, 5.737], [2.973, 9.968, 15.51], [9.214, 3.083, 12.098], [2.635, 0.557, 9.337], [1.35, 4.02, 5.37], [8.891, 9.645, 12.67], [0.034, 3.964, 6.355], [1.304, 1.472, 9.41], [3.028, 0.128, 10.833], [3.249, 5.728, 5.6], [6.077, 6.374, 8.208], [7.47, 6.648, 5.381], [9.84, 5.951, 9.573], [10.324, 1.076, 9.9], [3.808, 7.034, 6.365], [6.424, 1.653, 12.026], [7.756, 2.478, 12.421], [5.039, 7.69, 5.536], [5.649, 9.3, 11.978], [0.932, 5.961, 11.75], [8.048, 9.621, 10.094], [6.548, 1.406, 10.412], [4.948, 5.122, 10.616], [6.71, 7.757, 7.641], [0.316, 5.029, 7.546], [6.712, 10.465, 9.653], [9.21, 9.201, 11.144], [4.504, 6.445, 7.739], [2.979, 3.756, 7.442], [1.94, 7.644, 14.56], [10.454, 10.128, 10.665], [9.167, 4.736, 11.847], [4.164, 3.02, 8.266], [9.878, 6.035, 11.168], [6.692, 8.19, 12.548], [4.05, 3.232, 5.118], [1.953, 6.158, 9.341], [5.555, 2.891, 5.702], [7.941, 8.647, 13.509], [9.461, 0.794, 8.549], [3.743, 1.508, 8.674], [9.966, 0.881, 7.019], [5.584, 9.478, 10.342], [0.534, 10.145, 6.706], [2.902, 4.169, 5.85], [2.411, 9.718, 8.446], [5.967, 6.107, 9.79], [6.595, 4.036, 5.19], [5.751, 4.817, 11.977], [0.008, 2.388, 6.742], [4.169, 8.998, 12.534], [2.194, 8.135, 11.092], [3.624, 5.869, 11.22], [10.492, 9.567, 15.286], [0.559, 6.25, 8.557], [9.084, 4.483, 5.789], [2.735, 9.442, 11.888], [1.488, 8.949, 7.36], [4.515, 3.893, 9.623], [8.576, 0.774, 6.209], [6.12, 1.372, 5.527], [6.996, 5.216, 7.49], [7.029, 0.372, 6.463], [2.223, 6.548, 10.889], [2.605, 8.134, 6.474], [6.599, 0.377, 8.088], [6.583, 7.89, 6.017], [1.158, 1.576, 17.876], [6.001, 6.839, 15.427], [6.612, 5.527, 23.937], [1.693, 0.279, 22.131], [3.944, 3.755, 19.542], [2.804, 9.026, 22.413], [8.245, 1.999, 20.218], [9.47, 3.777, 21.932], [2.734, 0.22, 18.122], [9.193, 4.74, 17.52], [4.324, 2.262, 15.716], [10.449, 3.616, 20.056], [4.17, 2.029, 23.901], [8.999, 10.23, 16.378], [0.218, 0.276, 23.518], [4.223, 0.28, 21.937], [9.418, 2.029, 23.892], [2.807, 2.029, 22.422], [8.054, 5.526, 22.409], [9.417, 5.532, 23.888], [6.613, 9.022, 23.937], [3.121, 2.078, 20.337], [1.361, 2.027, 23.945], [5.468, 0.273, 23.522], [4.22, 3.776, 21.938], [4.675, 4.565, 17.409], [7.789, 0.412, 18.154], [6.939, 3.774, 22.13], [6.7, 8.934, 18.605], [5.467, 7.274, 23.515], [10.301, -0.001, 17.952], [5.468, 3.775, 23.523], [8.056, 2.026, 22.414], [9.028, 4.859, 19.519], [2.22, 5.006, 16.291], [1.69, 3.777, 22.131], [5.832, 3.545, 19.73], [2.85, 9.004, 20.303], [9.468, 7.276, 21.926], [6.94, 0.275, 22.127], [0.097, 6.214, 17.268], [1.463, 4.713, 19.282], [4.164, 0.521, 16.719], [0.215, 3.777, 23.52], [6.878, 2.289, 18.709], [2.804, 5.528, 22.415], [1.36, 5.529, 23.939], [9.472, 0.28, 21.93], [3.573, 5.559, 20.298], [4.218, 7.274, 21.931], [6.613, 2.023, 23.941], [3.857, 0.218, 19.856], [0.462, 1.616, 19.908], [4.304, 4.638, 14.713], [9.281, 0.302, 19.728], [5.129, 1.271, 18.504], [6.815, 4.007, 14.464], [1.709, 9.974, 13.001], [2.801, 7.056, 18.169], [0.215, 7.276, 23.512], [8.166, 9.181, 20.151], [1.687, 7.277, 22.12], [4.17, 9.024, 23.887], [8.054, 9.025, 22.407], [6.256, 4.876, 16.126], [5.312, 9.334, 19.953], [6.938, 7.276, 22.12], [1.362, 9.023, 23.937], [4.108, 7.424, 19.765], [9.419, 9.027, 23.882], [4.168, 5.529, 23.892], [10.206, 3.057, 18.06], [5.401, 3.944, 13.466], [0.336, 5.965, 14.568], [7.946, 5.95, 16.532], [9.744, 4.111, 15.606], [6.263, 0.159, 12.628], [10.235, 2.781, 13.317], [5.408, 9.521, 17.027], [8.611, 7.294, 14.206], [3.878, 7.615, 16.002], [5.128, 2.406, 12.655], [2.806, 2.883, 17.797], [7.589, 7.521, 15.744], [1.583, 9.33, 14.64], [9.997, 2.496, 15.064], [7.49, 9.309, 14.931], [8.683, 1.426, 15.432], [5.745, 7.18, 18.636], [8.175, 8.432, 17.153], [0.907, 1.818, 15.88], [3.507, 3.728, 16.312], [1.662, 5.767, 17.864], [7.382, 3.591, 17.314]]}, "run_times": ["melt and quench of 2 cells with the learned potential PET-MAD, 64 runs (166 atoms): 2,012 to 7,295 s each on 4 vCPUs (AMD EPYC, Intel Xeon).", "r²SCAN relaxation, 128 runs (166 atoms): 103 to 1,021 s each on 16 vCPUs (AMD EPYC, Intel Xeon).", "HSE06 single point, 4 runs (166 atoms): 735 to 802 s each on 16 vCPUs (AMD EPYC, Intel Xeon)."]}